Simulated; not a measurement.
{"formula": "BiCo2BP2O10", "space_group": "P2_1/m", "property": "magnetic ground state among collinear orders", "method": {"name": "r²SCAN+U (U = 2.3 eV on Co)", "program": "dft", "known_error": "On oxides and halides with a U in our tests, it told rightly whether a magnet has a net moment or is an antiferromagnet in 158 of 184, missed measured ordered moments by 0.3 μB on average, and gave an order to 10 of 11 that really have none."}, "notes": ["The moments are spins alone, and a site's is that within a sphere whose radius is about 0.4 of its atom's shortest bond.", "A label such as O1 counts that element's sites, in the structure's order.", "The values with spin–orbit coupling rest on a further run, with no atom moved and the spins started along c. All the others leave it out.", "In our tests on oxides, the gap in r²SCAN with a U missed measured ones by 0.5 eV on average, and was about as often too wide as too narrow.", "With spin–orbit coupling a gap in r²SCAN+U is usually too narrow, so it needn't be nearer the real one than the gap without."], "caution": "Some of these results are doubtful; see the notes after them.", "structure": {"cell": {"a": 5.062, "b": 11.292, "c": 6.443, "beta": 108.2}, "sites": [["Bi", "2e", 0.2479, 0.25, 0.0612], ["Co", "4f", 0.1451, 0.605, 0.6601], ["B", "2e", 0.4328, 0.25, 0.5145], ["P", "4f", 0.2989, 0.5639, 0.2139], ["O", "2e", 0.1439, 0.25, 0.3596], ["O", "2e", 0.6218, 0.25, 0.3859], ["O", "4f", 0.0955, 0.5466, 0.3458], ["O", "4f", 0.145, 0.6245, 0.9953], ["O", "4f", 0.4323, 0.0524, 0.1788], ["O", "4f", 0.457, 0.1442, 0.6554]], "relaxed_in": "r²SCAN+U (U = 2.3 eV on Co)", "starting_structure": "a measured one from the Crystallography Open Database"}, "values": {"magnetic_order": "antiferromagnetic", "kind_of_order_is_decided_in_this_method": true, "net_moment_μB_per_formula_unit": 0.0, "site_moments_μB": {"Co": [2.63, -2.63], "O1": [0.04, -0.04], "O2": [0.05, -0.05], "O3": [0.05, -0.05]}, "with_spin_orbit": {"sizes_of_spin_moments_μB": {"Co": 2.63}}, "without_it_on_the_same_k_points": {"sizes_of_spin_moments_μB": {"Co": 2.63}}, "list_of_orders": [{"order": "the ground state's order (spins opposed in none of the Co–Co pairs at 3.18 Å, none at 3.28 Å, all at 5.06 Å, all at 5.24 Å and none at 5.28 Å)", "energy_meV_per_magnetic_atom": -1.7}, {"order": "spins opposed in none of the Co–Co pairs at 3.18 Å, all at 3.28 Å, all at 5.06 Å, all at 5.24 Å and none at 5.28 Å", "energy_meV_per_magnetic_atom": -1.2}, {"order": "spins opposed in none of the Co–Co pairs at 3.18 Å, none at 3.28 Å, all at 5.06 Å, all at 5.24 Å and all at 5.28 Å", "energy_meV_per_magnetic_atom": -0.9}, {"order": "spins opposed in none of the Co–Co pairs at 3.18 Å, none at 3.28 Å, none at 5.06 Å, none at 5.24 Å and all at 5.28 Å", "energy_meV_per_magnetic_atom": -0.7}, {"order": "spins opposed in all of the Co–Co pairs at 3.18 Å, none at 3.28 Å, none at 5.06 Å, all at 5.24 Å and all at 5.28 Å", "energy_meV_per_magnetic_atom": -0.6}, {"order": "parallel spins", "energy_meV_per_magnetic_atom": 0}]}, "ground_state": {"method": "r²SCAN+U", "program": "dft", "energy_above_hull_meV_per_atom": 0}, "notes_on_the_results": {"notes": ["By their coarse meshes of k-points, the list's energies can be several meV off.", "Spins are parallel out to 3.28 Å, and opposed in all of the Co–Co pairs at 5.06 Å and in all at 5.24 Å. The spins form alternating (1 0 −1) layers, 4.5 Å apart.", "This is the lowest state found from 18 collinear starts. The list's distances and energies, per Co, are from rougher runs with fewer k-points, on the structure relaxed from parallel spins. With the full k-points, and relaxed only where that promised a gain, this state lies 1.7 meV per Co below parallel spins. Relaxing this order promised next to no gain, so its structure is the one to which the parallel start relaxed. The list leaves out further states, from −0.5 up.", "The electrons with a U may settle in several states, and this is the lowest that a search found in this cell.", "The ground state's band edges weren't searched for again with spin–orbit coupling, so its gap with that may be too wide."]}}